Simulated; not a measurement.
{"formula": "AgCoInF6", "space_group": "P-31c", "property": "orbital make-up of the electronic states", "method": {"name": "r²SCAN+U (U = 2.3 eV on Co), with Löwdin's projections of the states", "program": "our DFT code", "known_error": "In our tests on eleven compounds of Cr to Ni, VASP's U, which acts on other orbitals than our DFT code's, gave the d states 1 to 9 points more of the valence edge, in one made the lowest empty state another band's, and moved the d states' centre up by up to 0.4 eV and the anion's p down by up to 0.6 in the five where those were compared, while another choice of orbitals often changes a share by 10 to 60% of itself."}, "notes": ["Our DFT code projects the states on free atoms' orbitals, made orthogonal by Löwdin's method, and our own script averages over energy, so counts and shares are approximate.", "A shell's centre is the mean energy of the middle 80% of its filled states, over all its element's atoms, and its marks are the means around their 10% and 90% points. Its count includes its share of the bonds, so a formally empty shell has one too.", "What a shell has below the lowest energy that is counted, as in the 2s bands of N, O and F, is left out, so its count can be short.", "Energies are from the valence-band top, and states are counted down to −12 eV, or −17 for In 5s. A shell may have gaps between its marks, so its centre is a mean and needn't be a level. Weight in a distant band can pull a mark far out, and the centre too.", "The U lowers the filled states of the shell that it acts on and raises the empty ones, so these figures depend on its size.", "The shares of the highest filled and the lowest empty state are means over any states that are degenerate with them. Those within 0.3 eV can differ, since a flatter band nearby can outweigh that state.", "These states are calculated without spin–orbit coupling, which would split In 5p.", "The remaining notes are on the crystal's structure and ground state.", "In our tests on five chlorides and bromides, the gap in r²SCAN with a U was up to 1.5 eV too narrow. We have tested no fluoride, whose gap may be several eV too narrow.", "r²SCAN+U can choose the wrong magnetic order, or give one to a crystal that really has none."], "caution": "Some of these results are doubtful; see the notes after them.", "structure": {"cell": {"a": 5.545, "c": 9.928}, "sites": [["Ag", "2b", 0, 0, 0], ["Co", "2c", "1/3", "2/3", 0.25], ["In", "2d", "2/3", "1/3", 0.25], ["F", "12i", 0.0051, 0.3668, 0.1417]], "relaxed_in": "r²SCAN+U (U = 2.3 eV on Co)", "starting_structure": "a calculated one from the Alexandria database"}, "values": {"filled_shells": {"Ag 4d": {"electrons_per_atom": 10.0, "centre_eV": -0.64, "lower_mark_eV": -1.8, "upper_mark_eV": -0.1}, "Co 3d": {"electrons_per_atom": 7.1, "centre_eV": -2.66, "lower_mark_eV": -5.8, "upper_mark_eV": -0.7}, "In 5s": {"electrons_per_atom": 0.4, "centre_eV": -6.78, "lower_mark_eV": -6.9, "upper_mark_eV": -5.0}, "In 5p": {"electrons_per_atom": 0.5, "centre_eV": -5.25, "lower_mark_eV": -5.9, "upper_mark_eV": -3.3}, "F 2p": {"electrons_per_atom": 5.6, "centre_eV": -4.32, "lower_mark_eV": -5.9, "upper_mark_eV": -2.9}}, "shares_within_0.3_eV_of_the_valence_band_top_percent": {"Ag 4d": 81, "F 2p": 13, "Co 3d": 4, "the rest": 1}, "shares_within_0.3_eV_of_the_conduction_band_bottom_percent": {"In 5s": 26, "F 2p": 6, "In 5p": 2, "Co 3d": 1, "the rest": 66}, "shares_of_the_highest_filled_state_percent": {"Ag 4d": 71, "F 2p": 17, "Co 3d": 11, "the rest": 1}, "shares_of_the_lowest_empty_state_percent": {"In 5s": 26, "F 2p": 4, "the rest": 70}, "other_spins_edge_below_the_valence_band_top_eV": 0.02, "other_spins_edge_above_the_conduction_band_bottom_eV": 0.07, "top_and_bottom_have_opposite_spins": true}, "ground_state": {"method": "r²SCAN+U", "program": "our DFT code", "energy_above_hull_meV_per_atom": 43, "magnetic_order": "ferromagnetic", "kind_of_order_is_decided_in_this_method": false}, "notes_on_the_results": {"notes": ["The rest of the states lies in shells that aren't named, such as most elements' outer s, or in no orbital, as between the atoms. At the conduction-band bottom it is so large that the named shells are a poor description. Most metals' empty p shells aren't projected on, so their neighbours' counts and shares take in part of that weight.", "The remaining notes are on the crystal's structure and ground state.", "The magnetic order is undecided, since the lowest states are too close to rank with confidence.", "The electrons with a U may settle in several states, and this is the lowest that a search found in this cell."]}, "run_times": {"this_property": ["Our DFT code, r²SCAN+U single point with density of states (18 atoms, 75 k-points, 864-point k-mesh for the density of states, spin-polarised): 41 s on 16 vCPUs (AMD EPYC)."]}}